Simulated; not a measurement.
{"formula": "Ba7B4S13", "space_group": "C2/c", "property": "band gap under pressure", "method": {"name": "r²SCAN+rVV10, from cells of slightly less and more volume with the shape and atoms relaxed, at 0 K", "program": "dft", "known_error": "In our tests of r²SCAN on nine mostly stiff crystals without moments, the gap's dE/d ln V was on average 1.0 eV from the measured one and its dE/dP 7 meV per GPa, though a soft crystal's error per GPa can be many times that."}, "notes": ["The remaining notes are on the crystal's structure and ground state.", "The gap in r²SCAN+rVV10 is typically 20 to 30% too narrow, by our tests."], "values": {"gap_slope_with_pressure_meV_per_GPa": -51.9, "gap_slope_with_log_volume_eV": 1.97, "least_direct_gap_slope_with_log_volume_eV": 1.76, "hydrostatic_bulk_modulus_GPa": 37.9}, "structure": {"cell": {"a": 10.143, "b": 23.911, "c": 10.147, "beta": 90.16}, "sites": [["Ba", "4e", 0, 0.0021, 0.25], ["Ba", "4e", 0, 0.5095, 0.25], ["Ba", "4e", 0, 0.832, 0.25], ["Ba", "8f", 0.1058, 0.3278, 0.0304], ["Ba", "8f", 0.2201, 0.1749, 0.356], ["B", "8f", 0.0992, 0.1167, 0.0676], ["B", "8f", 0.1801, 0.3881, 0.3498], ["S", "4e", 0, 0.7044, 0.25], ["S", "8f", 0.0448, 0.0818, 0.4986], ["S", "8f", 0.0979, 0.1941, 0.0614], ["S", "8f", 0.101, 0.4245, 0.4854], ["S", "8f", 0.1874, 0.3104, 0.347], ["S", "8f", 0.2345, 0.08, 0.1472], ["S", "8f", 0.2426, 0.4234, 0.2053]], "relaxed_in": "r²SCAN+rVV10", "starting_structure": "a measured one from the Crystallography Open Database"}, "ground_state": {"method": "r²SCAN+rVV10", "program": "dft", "energy_above_hull_meV_per_atom": 0, "band_gap_eV": 2.72, "magnetic_order": "none"}, "notes_on_the_results": {"notes": ["With 2% less and more volume (steps of 0.02 in ln V), and the shape and atoms relaxed, the pressure changes by +0.80 and −0.72 GPa, which is a bulk modulus of 37.9 GPa. Each 1% of volume changes a by 0.33%, b by 0.38% and c by 0.30%, and the angles too.", "The r²SCAN+rVV10 gap changes by −42 meV when squeezed and by +37 meV when stretched, so dE/d ln V is 1.97 eV and dE/dP is −51.9 meV per GPa.", "The least direct gap changes by −37 meV when squeezed and by +33 meV when stretched, so its dE/d ln V is 1.76 eV and its dE/dP is −46.4 meV per GPa."]}, "run_times": {"this_property": ["r²SCAN+rVV10 relaxation in a fixed cell, 9 runs (48 atoms, 36 k-points): from 37 s (1 step) to 95 s (5 steps) on 16 vCPUs (AMD EPYC), summing to 11 min.", "r²SCAN+rVV10 single point with band energies, 3 runs (48 atoms, 12 k-points): from 23 s (bands at 18 k-points) to 62 s (bands at 47 k-points) on 16 vCPUs (AMD EPYC), summing to 2.1 min.", "Together these used 3.4 vCPU-hours."]}}